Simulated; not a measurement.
{"formula": "Sr5CaO6", "space_group": "C2/m", "property": "Bader charges", "method": {"name": "r²SCAN, with Bader's analysis of the density", "program": "our DFT code", "known_error": "In our tests on over 100 crystals, our DFT code's and VASP's mean charges of an element differed by 0.01 e in the median, and by about 0.3 e at most, in perchlorates, where our DFT code's match a calculation with all the electrons."}, "notes": ["A Bader charge is not an oxidation state: in a salt it's usually smaller, and in an alloy it also counts how the atoms share the space.", "Our own script averages the atoms' charges, and gives any maximum of the density on a bond between two like atoms of a non-metal or metalloid to those atoms.", "The remaining notes are on the crystal's structure and ground state.", "The gap in r²SCAN is typically 20 to 30% too narrow, by our tests."], "structure": {"cell": {"a": 6.251, "b": 10.827, "c": 6.246, "beta": 109.48}, "sites": [["Sr", "2a", 0, 0, 0], ["Sr", "4g", 0, 0.3348, 0], ["Sr", "4h", 0, 0.1668, 0.5], ["Ca", "2d", 0, 0.5, 0.5], ["O", "4i", 0.2582, 0, 0.744], ["O", "8j", 0.2436, 0.3383, 0.7456]], "relaxed_in": "r²SCAN", "starting_structure": "a calculated one from the Alexandria database"}, "values": {"mean_charges_e": {"Sr": 1.53, "Ca": 1.55, "O": -1.53}, "mean_basin_volumes_Å3": {"Sr": 16.8, "Ca": 12.5, "O": 17.1}}, "ground_state": {"method": "r²SCAN", "program": "our DFT code", "energy_above_hull_meV_per_atom": 17, "magnetic_order": "none"}, "run_times": {"this_property": ["Our DFT code, r²SCAN single point with Bader charges (12 atoms, 192 k-points): 15 s on 4 vCPUs (AMD EPYC)."]}}